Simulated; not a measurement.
{"formula": "Sr2MgGe2O7", "space_group": "P-42_1m", "property": "piezoelectric response", "method": {"name": "r²SCAN, from the Berry phases and stresses of strained cells, the Born charges and the vibrations at Γ, at 0 K", "program": "dft", "known_error": "In our tests of r²SCAN on three crystals like wurtzite, d₃₃ was 2 to 20% from the measured one, and a soft crystal's coefficients, or those whose electrons' and atoms' parts largely cancel, can be much further off."}, "notes": ["The coefficients are the independent ones of one domain, in Voigt's notation, with x along a and y in the plane of a and b. e is for a held strain, and d for a free crystal.", "The remaining notes are on the crystal's structure and ground state.", "The gap in r²SCAN is typically 20 to 30% too narrow, by our tests."], "structure": {"cell": {"a": 8.175, "c": 5.318}, "sites": [["Sr", "4e", 0.1652, 0.6652, 0.4917], ["Mg", "2a", 0, 0, 0], ["Ge", "4e", 0.3572, 0.8572, 0.0505], ["O", "2c", 0, 0.5, 0.817], ["O", "4e", 0.3615, 0.8615, 0.7261], ["O", "8f", 0.0816, 0.1783, 0.7949]], "relaxed_in": "r²SCAN", "starting_structure": "a calculated one from the Materials Project"}, "values": {"largest_longitudinal_e_C_per_m2": 0.07, "largest_longitudinal_d_pC_per_N": 1.3, "largest_shear_d_pC_per_N": 4.1, "size_of_hydrostatic_d_pC_per_N": 0.0, "largest_longitudinal_g_mV_m_per_N": 16.2, "largest_thickness_coupling_k2_percent": 0.0, "largest_shear_thickness_coupling_k2_percent": 0.7, "largest_clamped_film_e31f_C_per_m2": 0.16, "largest_harvesting_figure_GPa": 0.3, "e_C_per_m2": {"e14": 0.14, "e36": -0.09}, "d_pC_per_N": {"d14": 4.1, "d36": -1.7}, "elastic_constants_GPa": {"C11": 139, "C12": 65.4, "C13": 52.2, "C33": 139, "C44": 32.8, "C66": 50.0}}, "ground_state": {"method": "r²SCAN", "program": "dft", "energy_above_hull_meV_per_atom": 0, "magnetic_order": "none"}, "notes_on_the_results": {"notes": ["The longitudinal e is largest in size along (x, y, z) = (0.58, 0.58, 0.58), at +0.07 C/m². Of that, +0.02 comes from the electrons with the atoms held, and +0.05 from the atoms' shifts.", "A plate's most nearly longitudinal thickness vibration has a coupling k² of under 0.1%, however the plate is cut. A shear thickness vibration's k² is up to 0.7%, with the normal along the lattice's [110]. Its motion is along (x, y, z) = (0.00, 0.00, 1.00), with an e of 0.14 C/m² in size and a stiffness at zero field of 32.8 GPa. The static permittivity along that normal is 9.6.", "In a film that its substrate holds in the plane, the transverse coefficient e₃₁,f, which is the charge on its faces for a stretch in the plane, is up to 0.16 C/m² in size, with the film's normal along (x, y, z) = (0.56, 0.56, 0.61). With that normal, e₃₁,f is −0.16 C/m² for a stretch along (x, y, z) = (−0.43, −0.43, 0.80), against +0.02 for one across that. Of the −0.16, −0.03 comes from the electrons with the atoms held, and −0.13 from the atoms' shifts, to which the vibration at 107 cm⁻¹ (60% Sr, 20% Ge and 18% O, by kinetic energy) gives −0.25. The harvesting figure e₃₁,f²/ε is up to 0.3 GPa, with the normal along (x, y, z) = (0.54, 0.54, 0.64), where the film's relative permittivity is 8.6.", "In size, the largest longitudinal d is 1.3 pC/N, along (x, y, z) = (0.58, 0.58, 0.58). The largest voltage coefficient g of a plate with electrodes on its faces, which is d over the free crystal's permittivity, both along its normal, is 16.2 mV m/N, along (x, y, z) = (0.56, 0.56, 0.62). The largest shear coefficient of any cut is 4.1 pC/N in size, with the field along a, and the shear in the plane normal to the field. The crystal isn't polar, so an equal pressure on all sides gives no polarisation."]}, "run_times": {"this_property": ["r²SCAN DFPT Γ-point phonons, permittivity and Born charges with their ground state (24 atoms, 24 k-points, further k-points of its own for the field's response): 78 s on 16 vCPUs (AMD EPYC).", "r²SCAN single point with Berry-phase polarisation, 5 runs (24 atoms, 45 k-points): 60 s to 1.7 min each on 4 vCPUs (AMD EPYC), summing to 7.1 min.", "Together these used 49 vCPU-minutes."]}}